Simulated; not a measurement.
{"reaction": "Ge(iPr-fmd)2 → Ge(iPr-fmd) + iPr-fmd", "what": "Loss of iPr-fmd from bis(N,N'-diisopropylformamidinato)germanium as a radical, in the gas", "ligands": {"iPr-fmd": "N,N'-diisopropylformamidinato"}, "about": "Each species is calculated as one uncharged molecule in vacuum, in its lowest form found, whatever its form in a real solid, liquid or vapour. Molecules are chosen to fill series, and some have never been made.", "series": ["Loss of iPr-fmd from M(iPr-fmd)2 as a radical, in the gas", "Loss of X from GeX2 as a radical, in the gas"], "method": {"program": "The DFT code, in Gaussian basis sets, with all electrons and scalar relativity (X2C).", "structures": "Shapes, conformers and spins were searched with the learned potential OrbMol-v2. The lowest few of each spin were then relaxed in PBE0-D3(BJ), which also gave the harmonic vibrations. That used x2c-TZVPPall on C and H, and the energies' basis on other atoms.", "energies": "Single points on those structures, each with a search for lower electronic states, in x2c-TZVPPall (quadruple zeta from K on) with added diffuse functions, and with no counterpoise correction. Open shells are unrestricted, and so is a singlet where that lowers it. Each species has the spin that is lowest in ωB97M-V, which is the main method. ωB97M(2) is a double hybrid.", "thermal_terms": "An ideal gas at 1 bar, of rigid rotors with PBE0-D3(BJ)'s unscaled harmonic vibrations. The entropy of modes under about 100 cm⁻¹ is damped by Grimme's formula. Only one conformer counts, so entropies and free energies of floppy molecules are rough. All the methods share these terms, and the spin–orbit shift.", "charges_and_bond_orders": "Intrinsic charges and spin populations come from the DFT code's own form of intrinsic atomic orbitals, and bond orders are Wiberg–Mayer indices in similar orbitals.", "spin_orbit_coupling": "Only degenerate radicals' first-order lowering is counted, from their PBE0 orbitals, or for a free atom from the DFT code's built-in PBE atom."}, "check_against_measurements": "This reaction counts as unchecked, as the check had too few cases like it. On 36 measured main-group bond enthalpies (nearly all to H, halogens or alkyls, and none of them to Ga or In), ωB97M-V is off by a mean of 10 kJ/mol (3.1%), and passes the marks that were set beforehand.", "check_of_the_search": "Of 139 random reactions that were searched again, with 2.5 times the effort and other random starts, 0 of 263 species and 2 of 32 saddles came out over 4 kJ/mol lower. The largest fall in a barrier was 41 kJ/mol (13%). The reaction enthalpies moved by a mean of 0.1 kJ/mol (0.04%). That leaves out 1 whose repeat hadn't ended.", "products_less_reactants": {"enthalpy_at_298_K_kJ_per_mol": {"ωB97M-V": 304.8, "PBE0-D3(BJ)": 288.1, "r²SCAN-D4": 278.5, "ωB97M(2)": 311.7}, "agreement": "The 4 values agree on its sign. They span 33 kJ/mol, or 11% of ωB97M-V's.", "its_parts_kJ_per_mol": {"ωB97M-V electronic energy": 315.1, "spin–orbit shift": 0.0, "PBE0-D3(BJ) zero-point energy": -10.9, "heating to 298 K": 0.6}, "PBE0-D3(BJ)_entropy_at_298_K_J_per_mol_K": 228, "ωB97M-V_Gibbs_energy_at_1_bar_kJ_per_mol": {"298 K": 237, "500 K": 189, "700 K": 141}, "D3(BJ)_dispersion's_part_of_PBE0's_value_kJ_per_mol": 32.5}, "the_broken_bond_in_PBE0-D3(BJ)": {"ligand": "iPr-fmd", "binds": "by 1 of its 2 possible donor atoms", "distances_Å": {"Ge–N": [1.948, 2.551]}, "sum_of_those_bonds'_orders": 0.93, "relaxed_force_constant_N_per_m": 186, "ligand's_intrinsic_charge_e": -0.33, "ligand's_Bader_charge_e": -0.61, "electronic_energy_to_part_the_unrelaxed_fragments_kJ_per_mol": 342, "their_relaxation_afterwards_kJ_per_mol": {"the rest": -11, "the ligand": -33}}, "ceilings_on_the_rate": {"method": "A rough ceiling, as no path was searched: the equilibrium constant, times the rate at which the two products would rejoin if every collision of hard spheres 5 Å across did so, and at most kT/h. A barrier to rejoining, a change of spin or the need to line up makes the real rate lower, perhaps by powers of ten. It's the forward rate alone, in the high-pressure limit, so a small molecule at a reactor's pressure can be far slower, and a surface far faster. The rates aren't checked against measurements, and an error of 10 kJ/mol changes one 8-fold at 300 °C. The methods share their entropies, whose error can be tenfold too, and isn't in the spread.", "200 °C": {"log10_of_the_rate_per_s": {"ωB97M-V": -11.9, "PBE0-D3(BJ)": -10.1, "r²SCAN-D4": -9.0, "ωB97M(2)": -12.7}, "spread_across_methods_in_powers_of_ten": 3.7, "in_ωB97M-V": {"set_by": "the products' parting", "ΔH_kJ_per_mol": 303, "log10_of_the_prefactor_of_exp(−ΔH/RT)_per_s": 21.6}}, "300 °C": {"log10_of_the_rate_per_s": {"ωB97M-V": -6.0, "PBE0-D3(BJ)": -4.5, "r²SCAN-D4": -3.6, "ωB97M(2)": -6.6}, "spread_across_methods_in_powers_of_ten": 3.0, "in_ωB97M-V": {"set_by": "the products' parting", "ΔH_kJ_per_mol": 302, "log10_of_the_prefactor_of_exp(−ΔH/RT)_per_s": 21.5}}, "400 °C": {"log10_of_the_rate_per_s": {"ωB97M-V": -1.9, "PBE0-D3(BJ)": -0.6, "r²SCAN-D4": 0.2, "ωB97M(2)": -2.4}, "spread_across_methods_in_powers_of_ten": 2.6, "in_ωB97M-V": {"set_by": "the products' parting", "ΔH_kJ_per_mol": 301, "log10_of_the_prefactor_of_exp(−ΔH/RT)_per_s": 21.4}}}, "species": [{"species": "Ge(iPr-fmd)2", "name": "bis(N,N'-diisopropylformamidinato)germanium", "formula": "C14H30GeN4", "spin": "singlet", "spins_tried": ["singlet", "triplet"], "starts_relaxed": {"by the learned potential": 66, "by DFT, until clearly higher": 6}, "in_PBE0-D3(BJ)": {"bonds_to_the_centre": [{"ligand": "iPr-fmd", "count": 1, "binds": "by 1 of its 2 possible donor atoms", "distances_Å": {"Ge–N": [1.948, 2.551]}, "sum_of_those_bonds'_orders": 0.93, "relaxed_force_constant_N_per_m": 186, "ligand's_intrinsic_charge_e": -0.33}, {"ligand": "iPr-fmd", "count": 1, "binds": "by 2 of its 2 possible donor atoms", "distances_Å": {"Ge–N": [2.025, 2.165]}, "sum_of_those_bonds'_orders": 1.09, "ligand's_intrinsic_charge_e": -0.24}], "angles_degrees": {"N–Ge–N": [63, 93, 99]}, "centre's_charge_e": {"intrinsic": 0.57, "Bader": 1.18}, "dipole_moment_D": 2.14, "highest_filled_level_eV": -5.75, "orbital_gap_eV": 5.49, "zero_point_energy_kJ_per_mol": 1137.2, "entropy_at_298_K_J_per_mol_K": 691, "strongest_harmonic_infrared_bands_[cm⁻¹,km/mol]": [[1640, 454], [1670, 506], [3028, 132], [3044, 133], [3126, 338]], "atoms_Å": "Ge 0.000 0.000 0.000; C -1.684 -3.071 1.735; C -2.228 -2.026 0.769; C -3.741 -1.896 0.885; N -1.535 -0.762 0.925; C -1.826 0.131 1.874; N -0.963 1.058 2.112; C -1.358 2.190 2.918; C -1.431 3.441 2.053; C -0.390 2.386 4.075; H -2.155 -4.043 1.568; H -0.607 -3.178 1.606; H -1.876 -2.771 2.768; H -2.003 -2.362 -0.244; H -4.215 -2.841 0.616; H -4.054 -1.657 1.904; H -4.118 -1.119 0.219; H -2.791 0.082 2.396; H -2.361 2.008 3.339; H -0.456 3.637 1.600; H -1.719 4.312 2.645; H -2.154 3.313 1.247; H 0.617 2.580 3.700; H -0.349 1.496 4.706; H -0.692 3.234 4.694; C 2.824 0.709 2.201; C 2.328 -0.727 2.178; C 1.599 -1.086 3.466; N 1.469 -0.930 1.039; C 1.616 -1.883 0.150; N 0.660 -1.924 -0.743; C 0.812 -2.667 -1.973; C 1.194 -1.742 -3.122; C -0.458 -3.437 -2.293; H 3.453 0.891 3.074; H 1.970 1.388 2.242; H 3.399 0.937 1.302; H 3.192 -1.397 2.066; H 2.243 -0.928 4.334; H 0.711 -0.460 3.567; H 1.283 -2.130 3.453; H 2.483 -2.557 0.141; H 1.629 -3.392 -1.832; H 0.413 -0.994 -3.276; H 1.321 -2.302 -4.051; H 2.125 -1.215 -2.905; H -0.723 -4.109 -1.476; H -1.289 -2.745 -2.452; H -0.335 -4.028 -3.202"}}, {"species": "Ge(iPr-fmd)", "name": "(N,N'-diisopropylformamidinato)germanium", "formula": "C7H15GeN2", "spin": "doublet", "⟨S²⟩_in_ωB97M-V": 0.755, "spins_tried": ["doublet", "quartet"], "starts_relaxed": {"by the learned potential": 66, "by DFT, until clearly higher": 5}, "in_PBE0-D3(BJ)": {"bonds_to_the_centre": [{"ligand": "iPr-fmd", "count": 1, "binds": "by 2 of its 2 possible donor atoms", "distances_Å": {"Ge–N": [2.022, 2.022]}, "sum_of_those_bonds'_orders": 1.36, "ligand's_intrinsic_charge_e": -0.19}], "angles_degrees": {"N–Ge–N": [65]}, "centre's_charge_e": {"intrinsic": 0.19, "Bader": 0.61}, "centre's_intrinsic_spin_population": 0.91, "dipole_moment_D": 2.68, "highest_filled_level_eV": -4.11, "orbital_gap_eV": 2.91, "zero_point_energy_kJ_per_mol": 566.3, "entropy_at_298_K_J_per_mol_K": 478, "strongest_harmonic_infrared_bands_[cm⁻¹,km/mol]": [[1242, 86], [1374, 133], [1611, 467], [3126, 117], [3135, 94]], "atoms_Å": "Ge 0.000 0.000 0.000; C 2.411 1.146 2.793; C 2.167 -0.316 2.442; C 3.310 -0.885 1.618; N 0.922 -0.477 1.735; C -0.199 -0.915 2.269; N -1.199 -0.796 1.421; C -2.525 -1.319 1.626; C -2.746 -2.584 0.809; C -3.560 -0.257 1.293; H 2.477 1.745 1.882; H 3.344 1.263 3.349; H 1.594 1.542 3.397; H 2.092 -0.888 3.377; H 3.143 -1.939 1.397; H 4.260 -0.782 2.145; H 3.390 -0.350 0.668; H -0.288 -1.322 3.281; H -2.617 -1.574 2.692; H -2.009 -3.346 1.065; H -3.744 -2.992 0.983; H -2.647 -2.365 -0.257; H -4.571 -0.633 1.458; H -3.474 0.035 0.244; H -3.413 0.634 1.904"}}, {"species": "iPr-fmd", "name": "the neutral radical of the N,N'-diisopropylformamidinato ligand", "formula": "C7H15N2", "smiles": "CC(C)[N]C=NC(C)C", "spin": "doublet", "⟨S²⟩_in_ωB97M-V": 0.785}], "run_times": ["search over shapes, conformers and spins, with the learned potential OrbMol-v2, 3 runs (24 to 49 atoms): 85 to 1,275 s each on 4 vCPUs (AMD EPYC).", "PBE0-D3(BJ) relaxations and vibrations, in the DFT code (49 atoms): 1,361 s on 32 vCPUs (Intel Xeon).", "single points in four functionals, with PBE0's charges and bond orders, in the DFT code (49 atoms): 290 s on 32 vCPUs (AMD EPYC).", "PBE0-D3(BJ) relaxations and vibrations, in the DFT code, 2 runs (24 to 25 atoms): 159 to 1,049 s each on 8 vCPUs (AMD EPYC).", "single points in four functionals, with PBE0's charges and bond orders, in the DFT code, 2 runs (24 to 25 atoms): 88 to 280 s each on 8 vCPUs (AMD EPYC).", "PBE0-D3(BJ) single points of the two unrelaxed fragments, in the DFT code (25 atoms): 16 s on 16 vCPUs (AMD EPYC)."]}